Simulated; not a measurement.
{"formula": "Sr2SnSbSe5", "space_group": "Cmc2_1", "property": "electric field gradients and quadrupole couplings", "method": {"name": "r²SCAN+rVV10", "program": "dft", "known_error": "In our tests on 74 crystals, 83 quadrupole couplings of various elements lay typically 10% from the measured ones, and within 25% four times in five, though small ones can be far off."}, "notes": ["The gradients are for atoms at rest. Vzz is the tensor's principal value of largest size. A coupling is the size of eQVzz/h, for the isotope's tabulated quadrupole moment Q (Stone, IAEA, INDC(NDS)-0833, 2021). A site's number counts its element's sites in the structure's order.", "Spin–orbit coupling is left out, which can move the gradients at and beside Sn and Sb. In our tests it moved some heavy elements' by next to nothing, and Bi's in Bi₂Se₃ by over half."], "caution": "Some of these results are doubtful; see the notes after them.", "structure": {"cell": {"a": 4.507, "b": 18.331, "c": 12.333}, "sites": [["Sr", "4a", 0, 0.1129, 0], ["Sr", "4a", 0, 0.126, 0.3761], ["Sn", "4a", 0, 0.4399, 0.232], ["Sb", "4a", 0, 0.2193, 0.6588], ["Se", "4a", 0, 0.0421, 0.6302], ["Se", "4a", 0, 0.2824, 0.0167], ["Se", "4a", 0, 0.3108, 0.3273], ["Se", "4a", 0, 0.3606, 0.6846], ["Se", "4a", 0, 0.4958, 0.9166]], "relaxed_in": "r²SCAN+rVV10", "starting_structure": "a calculated one from the Alexandria database"}, "values": {"sites": {"Sr1": {"Vzz_1e21_V_per_m2": -3.25, "asymmetry": 0.87, "isotope": "87Sr", "quadrupole_coupling_size_MHz": 24.0, "highest_NQR_line_MHz": 3.74}, "Sr2": {"Vzz_1e21_V_per_m2": -2.9, "asymmetry": 0.7, "isotope": "87Sr", "quadrupole_coupling_size_MHz": 21.4, "highest_NQR_line_MHz": 3.42}, "Sn": {"Vzz_1e21_V_per_m2": -8.9, "asymmetry": 0.71}, "Sb": {"Vzz_1e21_V_per_m2": 14.0, "asymmetry": 0.49, "Vzz_axis": "along a", "isotope": "121Sb", "quadrupole_coupling_size_MHz": 184, "highest_NQR_line_MHz": 52.9}, "Se1": {"Vzz_1e21_V_per_m2": 30.3, "asymmetry": 0.32}, "Se2": {"Vzz_1e21_V_per_m2": -22.2, "asymmetry": 0.98}, "Se3": {"Vzz_1e21_V_per_m2": 16.5, "asymmetry": 0.36}, "Se4": {"Vzz_1e21_V_per_m2": 25.4, "asymmetry": 0.05}, "Se5": {"Vzz_1e21_V_per_m2": 25.1, "asymmetry": 0.25}}}, "ground_state": {"method": "r²SCAN+rVV10", "program": "dft", "energy_above_hull_meV_per_atom": 69, "magnetic_order": "none"}, "notes_on_the_results": {"notes": ["By Löwdin's projections, Sb's p orbital along the axis of Vzz holds 0.76 electrons, and the two across it 0.85 each on average. These counts move charge from anions to cations, so they compare only between sites with like neighbours, and to about 0.03 electron. In our tests an imbalance of under 0.2 electron followed the gradient poorly.", "At Sr1, Sr2, Sn, Se1, Se2, Se3, Se4 and Se5, a coarser mesh of k-points may change the gradient by up to a quarter, or by 0.04 × 10²¹ V/m² where it is small.", "Where the asymmetry is near 1, Vzz's sign and axis say little."]}, "run_times": {"this_property": ["r²SCAN+rVV10 single point with electric field gradients, 2 runs (18 atoms): 52 s (180 k-points) and 71 s (432 k-points) on 16 vCPUs (Intel Xeon).", "r²SCAN+rVV10 single point (18 atoms, 180 k-points): 1.7 min on 16 vCPUs (Intel Xeon).", "Together these used 60 vCPU-minutes."]}}